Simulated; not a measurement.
{"formula": "CaMg14FeO16", "space_group": "P4/mmm", "property": "refractive index and optical absorption", "method": {"name": "r²SCAN+U by independent particles, moved to HSE06's gap, without excitons, local fields, phonons or spin–orbit coupling", "program": "dft", "known_error": "We have no test on magnets, and in our tests on 54 other crystals with direct gaps over 1.2 eV, it missed the refractive index measured below the gap by 3% on average."}, "notes": ["In a magnet one shift for all transitions is crude, and those within an ion's own shell, which colour many such crystals, are missing.", "The onsets share the error of HSE06's gap. In our tests on 44 magnetic insulators of 3d metals, HSE06 missed the measured gap, mostly an edge of absorption, by 0.7 eV on average, and was usually too wide.", "The remaining notes are on the crystal's structure and ground state.", "In our tests on oxides, the gap in r²SCAN with a U missed measured ones by 0.5 eV on average, and was about as often too wide as too narrow.", "r²SCAN+U can choose the wrong magnetic order, or give one to a crystal that really has none."], "caution": "The crystal's structure or ground state is in some doubt; see the notes after the results.", "values": {"refractive_index_at_long_wavelengths": 1.76, "electronic_permittivity": 3.09, "refractive_index_at_589_nm": 1.78, "refractive_index_at_589_nm_by_polarisation": {"across c": 1.77, "along c": 1.79}, "birefringence_at_long_wavelengths": 0.013, "birefringence_at_589_nm": 0.015, "abbe_number": 50, "onset_of_direct_absorption_at_1_per_μm_eV": 4.97, "onset_above_band_gap_eV": 1.29, "onset_of_direct_absorption_at_10_per_μm_eV": 5.59, "direct_absorption_at_589_nm_per_μm": 0, "efficiency_of_an_ideal_solar_cell_0.5_μm_thick_by_direct_absorption_percent": 0.0}, "structure": {"cell": {"a": 8.524, "c": 4.263}, "sites": [["Ca", "1a", 0, 0, 0], ["Mg", "2f", 0, 0.5, 0], ["Mg", "4j", 0.2535, 0.2535, 0], ["Mg", "4m", 0.2556, 0, 0.5], ["Mg", "4o", 0.248, 0.5, 0.5], ["Fe", "1c", 0.5, 0.5, 0], ["O", "1b", 0, 0, 0.5], ["O", "1d", 0.5, 0.5, 0.5], ["O", "2e", 0, 0.5, 0.5], ["O", "4k", 0.2507, 0.2507, 0.5], ["O", "4l", 0.2632, 0, 0], ["O", "4n", 0.2464, 0.5, 0]], "relaxed_in": "r²SCAN+U (U = 2.5 eV on Fe)", "starting_structure": "a calculated one from the Materials Project"}, "ground_state": {"method": "r²SCAN+U", "program": "dft", "energy_above_hull_meV_per_atom": 43, "magnetic_order": "antiferromagnetic"}, "notes_on_the_results": {"notes": ["Every transition is moved up by 0.33 eV, which makes the least direct gap 3.68 eV, as in HSE06. That is also its band gap. The calculated cell, of 64 atoms, is nearly 32 copies of a smaller one, whose bands it folds together, so the least direct gap here may be an indirect gap of that smaller cell.", "The transition across r²SCAN+U's least direct gap is forbidden or nearly so: its Kane energy 2|p|²/m is under 0.01 eV. The first transition at that point whose mean Kane energy is 1 eV or more lies 1.74 eV higher.", "Direct absorption that is under 1 per μm, but can still matter in a thick piece, begins at the least direct gap of 3.68 eV.", "Some polarisation reaches 1 per μm at 4.95 eV, and each has done so by 5.45 eV. But they don't all reach it at once until 5.64 eV. By axis, it is first reached at 4.95 eV across c and 5.45 eV along c.", "Up to 11 eV, the mean ε₂, smoothed by 0.1 eV, has peaks of 0.68 at 5.7 eV and 4.1 at 9.7 eV.", "The remaining notes are on the crystal's structure and ground state.", "The lowest calculated mixture of competing phases rests on the fitted energy of Fe, with which that metal's compounds are usually off by 0.1 eV for each of its atoms, and seldom by over 0.3. Alloys and other metal-rich compounds of Fe are left out in r²SCAN+U, and one of them might lower the mixture."]}, "run_times": {"this_property": ["HSE06 single point with band energies, 2 runs (64 atoms, 12 k-points, bands at 6 k-points, spin-polarised): 2.6 to 4.6 min each on 32 vCPUs (Intel Xeon).", "PBEsol+U single point, 2 runs (64 atoms, 6 k-points, spin-polarised): 34 to 68 s each on 4 vCPUs (Intel Xeon).", "PBEsol+U search for the lowest filling of the orbitals (64 atoms, 6 k-points, spin-polarised, light settings): 67 s on 16 vCPUs (Intel Xeon).", "r²SCAN+U single point with independent-particle optics (64 atoms, 72 k-points, 36-point k-mesh for the optics, 434 bands, k·p interpolation between the k-points, spin-polarised): 5.9 min on 16 vCPUs (Intel Xeon).", "r²SCAN+U single point with independent-particle optics (64 atoms, 72 k-points, 1 k-point for the optics, 109 empty bands, spin-polarised): 4.5 min on 16 vCPUs (Intel Xeon).", "Together these used 7.1 vCPU-hours."]}}